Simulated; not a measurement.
{"formula": "FeOCl", "space_group": "Pmmn", "property": "the elastic constants, and the bulk, shear and Young's moduli, in a hybrid", "method": {"name": "small strains in a hybrid, starting from the crystal as relaxed in B3LYP", "program": "dft", "run_in": "B3LYP", "as_run": ["The DFT code strained the relaxed crystal in B3LYP. Its stresses aren't corrected for its coarse k-mesh, since r²SCAN may not hold this insulator's state."], "by_quantity": ["elastic constant C₁₁, elastic constant C₁₂, elastic constant C₁₃, elastic constant C₃₃, elastic constant C₄₄, elastic constant C₆₆: B3LYP; from a calculation that gave no moduli"], "in_general": "The crystal is strained slightly along each independent direction, in the hybrid that relaxed it and its own magnetic order. Each cell's atoms are relaxed on a coarse k-mesh, and r²SCAN's change of stress on a fine one corrects for that, except in a magnetic or correlated insulator, or where a strain nearly closes r²SCAN's gap. The moduli are Hill's means at 0 K. The DFT code relaxes the crystal and each strained cell's atoms, and gives the stresses. Our own scripts combine them and fit the constants."}, "caution": "Some of these results are doubtful; see the notes after them.", "structure": {"origin_choice": 2, "cell": {"a": 3.364, "b": 3.778, "c": 11.044}, "sites": [["Fe", "2a", 0.25, 0.25, 0.0832], ["O", "2b", 0.25, 0.75, 0.033], ["Cl", "2b", 0.25, 0.75, 0.7617]], "relaxed_in": "B3LYP", "starting_structure": "a measured one from the Crystallography Open Database"}, "values": {"bulk_modulus_in_GPa": null, "shear_modulus_in_GPa": null, "Young's_modulus_in_GPa": null}, "notes_on_the_results": {"notes": ["The DFT code strained the relaxed crystal in B3LYP. Its stresses aren't corrected for its coarse k-mesh, since r²SCAN may not hold this insulator's state.", "Elastic constants in GPa (atoms relaxed under strains of about 1%, x along a and y in the plane of a and b, averaged over magnetic domains): C₁₁ = 105, C₁₂ = 39.6, C₁₃ = 0.1, C₂₂ = 95.1, C₂₃ = 0.1, C₃₃ = 0.5, C₄₄ = 0.0, C₅₅ = 0.1, C₆₆ = 42.3.", "No moduli are given, since the strain ε₄ costs too little to tell whether the crystal is mechanically stable."], "on_the_method": {"caveats": ["Its layers, chains or molecules are all but unbound in this functional, so its volume probably depends on where the relaxation stopped."]}}, "run_times": {"this_calculation": ["B3LYP relaxation in a fixed cell for the elastic constants, 9 runs (12 atoms, 18 k-points, spin-polarised): from 1.8 min (2 steps) to 10 min (7 steps) on 16 vCPUs, summing to 58 min."]}}